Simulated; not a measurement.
{"formula": "Sr3AlP3", "space_group": "Cmce", "property": "point defect", "of": {"defect": "interstitial H"}, "method": {"name": "HSE06 supercell at one k-point, with the atoms held where r²SCAN+rVV10 left them after a search in PBEsol, and corrected for its size", "program": "VASP 6.6.1, with our DFT code for the band gap and the permittivities, and pydefect 0.10.1 for the correction", "known_error": "Hydrogen's levels were 0.09 eV from measured ones on average in eight semiconductors."}, "notes": ["Charges from +1 to −1 were calculated, in a supercell of 56 atoms whose images lie 9.9 Å apart. There, at one mean-value k-point, away from Γ, VASP relaxed twelve defect structures with PBEsol, and then, with r²SCAN+rVV10, the best at each charge that the defect held. A relaxation stops, often at its first step in the second functional, once it is predicted to gain under 4 meV more in the first or 8 meV in the second, and that gain is counted. One that runs out of steps may have up to 50 meV left. The size correction (after Kumagai and Oba) uses a static permittivity of 14.5 to 16.3 by axis.", "Only its likeliest places were calculated, so a lower one may have been missed. Only the nearest neighbours are listed, so longer bonds may be left out.", "The remaining notes are on the crystal's structure and ground state.", "The gap in r²SCAN+rVV10 is typically 20 to 30% too narrow, by our tests."], "caution": "The crystal's structure or ground state is in some doubt; see the notes after the results.", "structure": {"cell": {"a": 18.642, "b": 6.435, "c": 12.372}, "sites": [["Sr", "8f", 0, 0.1688, 0.1529], ["Sr", "16g", 0.1772, 0.1848, 0.8684], ["Al", "8d", 0.4159, 0, 0], ["P", "8f", 0, 0.2075, 0.4003], ["P", "16g", 0.1576, 0.2004, 0.6189]], "relaxed_in": "r²SCAN+rVV10", "starting_structure": "a calculated one from the Alexandria database"}, "values": {"host_band_gap_eV": 1.79, "stable_charges": [1, -1], "transition_levels": [{"charges": "+1/-1", "above_valence_band_eV": 1.42, "below_conduction_band_eV": 0.38}]}, "ground_state": {"method": "r²SCAN+rVV10", "program": "our DFT code", "energy_above_hull_meV_per_atom": 0, "magnetic_order": "none"}, "notes_on_the_results": {"notes": ["VASP then ran HSE06 on four of the defect's structures and on the perfect cell, with the atoms held. Those are the states that were stable in r²SCAN or might become so, and the hybrid hasn't tested any other charge. The valence-band top is the perfect cell's highest level, moved by r²SCAN's step from its k-point to the true top, and the gap of 1.8 eV is HSE06's by our DFT code.", "As the Fermi level rises through the gap, the defect's charge goes from +1 to −1. (+1/−1) lies 1.42 eV above the valence-band top and 0.38 eV below the conduction-band bottom. It takes more than one electron at once (negative U), and there the charge 0 lies 0.34 eV higher by a hydrogen-like estimate.", "Counting from the valence-band top, the study from r²SCAN+rVV10's energies, in the same gap, has (+1/−1) at 1.37 eV.", "At a charge of +1, it has 1 P at 1.45 Å. At a charge of −1, it has 4 Sr at 2.44 to 2.49 Å and 4 P at 2.90 to 2.97 Å.", "The remaining notes are on the crystal's structure and ground state.", "Learned potentials relaxed some other structures of this formula and put them higher, and DFT didn't calculate them, so one may still be lower."]}, "run_times": {"this_property": ["Our DFT code, r²SCAN single point (28 atoms, 12 k-points): 15 s on 4 vCPUs (AMD EPYC).", "Our DFT code, r²SCAN single point (28 atoms, 48 k-points): 19 s on 16 vCPUs (AMD EPYC).", "Our DFT code, r²SCAN single point with band energies (28 atoms, 12 k-points, bands at 31 k-points): 17 s on 16 vCPUs (AMD EPYC).", "Our DFT code, r²SCAN single point with band energies (28 atoms, 12 k-points, bands at 4 k-points): 19 s on 4 vCPUs (AMD EPYC).", "Our DFT code, HSE06 single point (28 atoms, 12 k-points): 90 s on 32 vCPUs (AMD EPYC).", "Our DFT code, r²SCAN single point with band energies (28 atoms, 45 k-points, bands at 4 k-points): 10 s on 16 vCPUs (AMD EPYC).", "Our DFT code, r²SCAN DFPT Γ-point phonons, permittivity and Born charges with their ground state (28 atoms, 45 k-points, further k-points of its own for the field's response): 3.6 min on 16 vCPUs (AMD EPYC).", "pydefect, finite-size charge corrections, 20 runs: 2 to 7 s each on 4 vCPUs (AMD EPYC), summing to 73 s.", "Its runs, timed or not, include those on the perfect crystal, and the semilocal search for the defect's structures."]}}